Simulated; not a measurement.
{"formula": "Ca3FeN3", "space_group": "Cmcm", "property": "refractive index and optical absorption", "method": {"name": "r²SCAN by independent particles, moved to HSE06's gap, without excitons, local fields, phonons or spin–orbit coupling", "program": "dft", "known_error": "We have no test on magnets, and in our tests on 54 other crystals with direct gaps over 1.2 eV, it missed the refractive index measured below the gap by 3% on average."}, "notes": ["HSE06 can open a false gap in a magnetic chalcogenide, pnictide or intermetallic compound of V, Cr, Fe, Co or Ni that is really a metal, or make a real gap far too wide: in one of our tests three times the measured one.", "The onsets share the error of HSE06's gap. In our tests on 44 magnetic insulators of 3d metals, HSE06 missed the measured gap, mostly an edge of absorption, by 0.7 eV on average, and was usually too wide.", "The remaining notes are on the crystal's structure and ground state.", "r²SCAN can choose the wrong magnetic order, or give one to a crystal that really has none."], "caution": "Some of these results are doubtful; see the notes after them.", "structure": {"cell": {"a": 8.561, "b": 9.966, "c": 4.991}, "sites": [["Ca", "4c", 0, 0.1079, 0.25], ["Ca", "8g", 0.2206, 0.3795, 0.25], ["Fe", "4c", 0, 0.6938, 0.25], ["N", "4c", 0, 0.8744, 0.25], ["N", "8g", 0.1984, 0.6317, 0.25]], "relaxed_in": "r²SCAN", "starting_structure": "a calculated one from the Open Quantum Materials Database"}, "values": {"refractive_index_at_long_wavelengths": 2.52, "electronic_permittivity": 6.34, "refractive_index_at_589_nm": 2.41, "refractive_index_at_589_nm_by_polarisation": {"along a": 2.34, "along b": 2.41, "along c": 2.52}, "birefringence_at_long_wavelengths": 0.423, "birefringence_at_589_nm": 0.178, "abbe_number": null, "onset_of_direct_absorption_at_1_per_μm_eV": 1.85, "onset_above_band_gap_eV": 0.3, "onset_of_direct_absorption_at_10_per_μm_eV": 2.03, "direct_absorption_at_589_nm_per_μm": 4.9, "efficiency_of_an_ideal_solar_cell_0.5_μm_thick_by_direct_absorption_percent": 19.6}, "ground_state": {"method": "r²SCAN", "program": "dft", "energy_above_hull_meV_per_atom": 0, "magnetic_order": "antiferromagnetic"}, "notes_on_the_results": {"notes": ["Every transition is moved up by 1.02 eV, which makes the least direct gap 1.69 eV, as in HSE06. The band gap in HSE06 is 1.55 eV, and without phonons nothing is absorbed between the two.", "The transition across r²SCAN's least direct gap is forbidden or nearly so: its Kane energy 2|p|²/m is under 0.01 eV. The first transition at that point whose mean Kane energy is 1 eV or more lies 1.88 eV higher.", "Some polarisation reaches 1 per μm at 1.82 eV, and at 2.00 eV all of them do, a spread of 0.18 eV. By axis, it is first reached at 1.82 eV along a, 1.88 eV along b and 2.00 eV along c.", "Up to 9 eV, the mean ε₂, smoothed by 0.1 eV, has peaks of 1.5 at 2.0 eV, 7.5 at 3.6 eV, 7.4 at 4.7 eV and 5.0 at 6.9 eV.", "Light of 589 nm lies above the direct gap, so the index there is the real part of a complex one, which we haven't tested and which can change fast with the wavelength. The mean index rises by 0.0912 from 656 to 486 nm, for an Abbe number of 15.7, which doesn't count, since the crystal absorbs at or near those wavelengths.", "Sunlight (AM1.5G) offers 27.3 mA/cm² above the band gap of 1.55 eV, of which a film 500 nm thick on a mirror, with no reflection at its front, absorbs 17.2 by direct transitions. With only the radiative loss of a perfect absorber with that gap, a film's efficiency would be 19.6%. That is as uncertain as the absorption near the edge.", "The shift exceeds the gap that it corrects, so the strength of the absorption near the edge is uncertain. Where that absorption is strong, the index is uncertain too, even at long wavelengths. In a magnet one shift for all transitions is crude, and those within an ion's own shell, which colour many such crystals, are missing.", "The remaining notes are on the crystal's structure and ground state.", "Without a U, the gap in r²SCAN of a compound with moments on an open d shell can be several times too narrow."]}, "run_times": {"this_property": ["HSE06 single point with band energies (28 atoms, 45 k-points, bands at 8 k-points, spin-polarised): 54 s on 32 vCPUs (AMD EPYC).", "r²SCAN single point with independent-particle optics (28 atoms, 96 k-points, 291 bands, k·p interpolation between the k-points, spin-polarised): 2.5 min on 16 vCPUs (AMD EPYC).", "r²SCAN single point with independent-particle optics (28 atoms, 96 k-points, 1 k-point for the optics, 117 empty bands, spin-polarised): 77 s on 16 vCPUs (AMD EPYC).", "Together these used 90 vCPU-minutes."]}}